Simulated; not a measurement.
{"formula": "La3Ag2Sn4", "space_group": "C2/m", "property": "Mössbauer parameters", "of": {"nucleus": "119Sn"}, "method": {"name": "r²SCAN", "program": "dft", "known_error": "In our tests its isomer shifts missed 27 measured ones by 0.12 mm/s on average, and its splittings were typically a quarter off, and too large for tin(II)."}, "notes": ["The parameters are for atoms at rest. Velocities are for the γ ray of 23.87 keV. The splitting has the sign of eQVzz, for the excited level's tabulated quadrupole moment Q of −132 mb (Stone, IAEA, INDC(NDS)-0833, 2021). A site's number counts its element's sites in the structure's order.", "The isomer shift is against CaSnO₃ or SnO₂, from the density at the nucleus by a straight line that is fitted to the measured shifts of 27 sites. How well it ranks similar crystals hasn't been tested.", "Spin–orbit coupling is left out, which can move the gradients at and beside Sn. In our tests it moved some heavy elements' by next to nothing, and Bi's in Bi₂Se₃ by over half.", "Where the asymmetry is near 1, the signs and Vzz's axis say little."], "values": {"sites": {"Sn1": {"isomer_shift_mm_per_s": 1.76, "quadrupole_splitting_mm_per_s": -1.16, "Vzz_1e21_V_per_m2": 13.7, "asymmetry": 0.4, "Vzz_axis": "towards a neighbouring Sn"}, "Sn2": {"isomer_shift_mm_per_s": 1.9, "quadrupole_splitting_mm_per_s": 1.43, "Vzz_1e21_V_per_m2": 15.0, "asymmetry": 0.99}}, "mean_isomer_shift_mm_per_s": 1.83}, "structure": {"cell": {"a": 11.904, "b": 4.793, "c": 9.201, "beta": 105.66}, "sites": [["La", "2a", 0, 0, 0], ["La", "4i", 0.339, 0, 0.33], ["Ag", "4i", 0.3837, 0, 0.7116], ["Sn", "4i", 0.0662, 0, 0.3913], ["Sn", "4i", 0.2946, 0, 0.9515]], "relaxed_in": "r²SCAN", "starting_structure": "a guess, made by putting other elements into a structure that a learned potential had relaxed, and scaling its cell"}, "ground_state": {"method": "r²SCAN", "program": "dft", "energy_above_hull_meV_per_atom": 22, "magnetic_order": "none"}, "notes_on_the_results": {"notes": ["At Sn2 the asymmetry is so near 1 that the quadrupole splitting and Vzz have no sign.", "By Löwdin's projections, Sn1's valence shell holds 1.39 s and 3.21 p electrons, of which the p orbital along the axis of Vzz holds 0.90 electrons, and the two across it 1.16 each on average; Sn2's valence shell holds 1.37 s and 3.00 p electrons, of which the p orbital along the axis of Vzz holds 0.83 electrons, and the two across it 1.08 each on average. These counts move charge from anions to cations, so they compare only between sites with like neighbours, and to about 0.03 electron. In our tests such counts followed large changes of a gradient, but not always those of about 10%. In a few test crystals an s electron was worth about +3.6 mm/s of shift, and a p electron −0.4."]}, "run_times": {"this_property": ["r²SCAN single point with electric field gradients, 2 runs (9 atoms): 34 s (768 k-points) and 1.8 min (1,600 k-points) on 16 vCPUs (Intel Xeon).", "r²SCAN single point (9 atoms, 432 k-points): 14 s on 16 vCPUs (AMD EPYC).", "Together these used 41 vCPU-minutes."]}}